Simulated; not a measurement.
{"formula": "FeV4O12", "space_group": "P1", "property": "relaxed structure and formation energy", "method": {"name": "r²SCAN+U (U = 2.5 eV on Fe and 1 eV on V)", "program": "dft", "known_error": "On oxides and halides with a U in our tests, it missed measured formation enthalpies by 0.03 eV per atom and volumes by 1% on average. Its competing phases and elements may have used any of our builds. Put on one zero, their energies agreed within 0.13 meV per atom in nine of ten, but about one magnetic run in fifty ended in another state."}, "notes": ["The hull is built from a list of measured and predicted phases of these elements, in the same method. Most of those were relaxed by a learned potential and then loosely by DFT, which in a few left the potential's cell as it was.", "The energies of the metals with a U, and of O₂, F₂ and Cl₂, each have a shift that is fitted to measured formation enthalpies.", "A label such as V1 counts that element's sites, in the structure's order.", "The formation energy is relative to Fe's fitted energy, V's fitted energy and O₂'s fitted energy.", "Its gap is called direct or indirect in the zone of the magnetic cell, which is twice as large as the crystal's primitive cell and folds its bands.", "In our tests on oxides, the gap in r²SCAN with a U missed measured ones by 0.5 eV on average, and was about as often too wide as too narrow.", "r²SCAN+U can choose the wrong magnetic order, or give one to a crystal that really has none."], "caution": "Some of these results are doubtful; see the notes after them.", "values": {"formation_energy_eV_per_atom": -2.05, "energy_above_hull_meV_per_atom": 107, "band_gap_eV": 1.38, "gap_is_direct": false, "least_direct_gap_eV": 1.41, "density_g_per_cm3": 3.17, "volume_Å3_per_atom": 13.91, "magnetic_order": "antiferromagnetic", "kind_of_order_is_decided_in_this_method": false, "net_moment_μB_per_formula_unit": 0.0, "dimensions_of_bonding": 3, "is_polar": true, "nearest_neighbours_Å": {"V–O": 1.61, "Fe–O": 1.95}, "neighbours": {"Fe": "6 O at 1.95 to 2.11 Å [FeO₆ octahedron, angles 84 to 97°]", "V1, V2 and V4": "4 O at 1.65 to 1.78 Å [VO₄ tetrahedron, angles 104 to 115°]", "V3": "5 O (4 at 1.61 to 1.80 and 1 at 2.20 Å)", "O1, O2, O5, O8, O11 and O12": "1 V at 1.66 to 1.78 Å and 1 Fe at 1.95 to 2.11 Å (V–O–Fe 125 to 161°)", "O3, O4, O9 and O10": "2 V at 1.75 to 1.80 Å (128 to 148° apart)", "O6": "2 V at 1.65 and 2.20 Å (156° apart)", "O7": "1 V at 1.61 Å"}, "shortest_distances_of_other_pairs_Å": {"V–V": 3.19, "Fe–V": 3.24}, "lowest_mixture_of_other_formulas": [{"formula": "Fe2V4O13", "space_group": "P2_1/c", "share_of_atoms": 0.559, "formation_energy_eV_per_atom": -2.169, "structure_is_from": "the Materials Project"}, {"formula": "V2O5", "space_group": "P4/n", "share_of_atoms": 0.412, "formation_energy_eV_per_atom": -2.296, "structure_is_from": "our own calculations"}, {"formula": "O2", "share_of_atoms": 0.029}], "energy_above_that_mixture_meV_per_atom": 107}, "structure": {"cell": {"a": 5.927, "b": 6.534, "c": 6.575, "alpha": 78.11, "beta": 75.57, "gamma": 76.08}, "sites": [["Fe", "1a", 0, 0, 0], ["V", "1a", 0.053, 0.8396, 0.5366], ["V", "1a", 0.5251, 0.226, 0.3172], ["V", "1a", 0.5278, 0.7232, 0.7177], ["V", "1a", 0.9995, 0.4389, 0.1576], ["O", "1a", 0.0562, 0.2962, 0.9624], ["O", "1a", 0.0801, 0.9626, 0.286], ["O", "1a", 0.2315, 0.367, 0.2997], ["O", "1a", 0.3305, 0.6784, 0.5772], ["O", "1a", 0.372, 0.908, 0.8955], ["O", "1a", 0.5096, 0.0461, 0.5347], ["O", "1a", 0.5302, 0.5323, 0.9159], ["O", "1a", 0.6615, 0.0939, 0.1144], ["O", "1a", 0.7244, 0.3897, 0.3214], ["O", "1a", 0.8369, 0.684, 0.5868], ["O", "1a", 0.9739, 0.0185, 0.7018], ["O", "1a", 0.9747, 0.6964, 0.0521]], "relaxed_in": "r²SCAN+U (U = 2.5 eV on Fe and 1 eV on V)", "before_relaxation": {"source": "a calculated one from the Alexandria database", "space_group": "C2", "cell": {"a": 10.378, "b": 8.457, "c": 6.064, "beta": 108.71}, "sites": [["Fe", "2a", 0, 0, 0], ["V", "4c", 0.1979, 0.649, 0.975], ["V", "4c", 0.2276, 0.4784, 0.5044], ["O", "4c", 0.101, 0.9983, 0.3484], ["O", "4c", 0.1255, 0.8319, 0.9493], ["O", "4c", 0.1313, 0.1649, 0.9593], ["O", "4c", 0.1386, 0.5465, 0.6998], ["O", "4c", 0.1591, 0.5432, 0.2023], ["O", "4c", 0.2145, 0.2822, 0.4929]]}}, "notes_on_the_results": {"notes": ["DFT reaches this structure both by itself and after a learned potential has taken the relaxation's first steps. No distortion of lower symmetry was looked for, except any that an order of spins or orbitals brings, so the crystal may be unstable against one.", "The lowest orders lie so close that the rougher and the final runs rank them differently, so the kind of order isn't decided.", "The crystal's relaxation began in space group C2 with 17 atoms in the primitive cell, and didn't keep that symmetry.", "Through its 6 O, Fe shares corners with 6 V. Through their 4 O, V1 and V4 each share corners with 2 Fe and 2 V (V–O–V 128 to 148°). Through its 4 O, V2 shares corners with 1 Fe and 3 V (V–O–V 134 to 156°). Through its 5 O, V3 shares corners with 1 Fe and 3 V (V–O–V 128 to 156°).", "The V₂O₅ in the mixture lies 11 meV per atom below a measured form, which is in space group Pmmn (COD 2020756).", "Another structure of this formula, one from the Materials Project in space group C2, lies 10 meV per atom above the crystal.", "Occupations of the d shells' natural orbitals, out of 1 for each spin, with U = 2.5 eV on Fe and 1 eV on V: Fe, majority 0.99 × 3, 0.98 × 2 and minority 0.24, 0.22, 0.10, 0.09 × 2; V4, majority 0.37, 0.34, 0.31, 0.30, 0.29 and minority 0.36, 0.35, 0.31, 0.30, 0.28; V1, majority 0.37, 0.36, 0.32, 0.30 × 2 and minority 0.36, 0.34, 0.30, 0.29, 0.27; V2, majority 0.37, 0.34, 0.33, 0.30, 0.29 and minority 0.37, 0.34, 0.32, 0.30, 0.26. Other sites are left out."]}, "run_times": {"relaxation_and_ground_state": ["The learned potential PET-OMat, first guess at the structure, which DFT may not use (17 atoms): 12 s on 4 vCPUs (AMD EPYC).", "r²SCAN+U single point, 6 runs (17 atoms): from 20 s (120 k-points, light settings) to 33 s (45 k-points, spin-polarised) on 4 vCPUs (AMD EPYC), summing to 2.5 min.", "r²SCAN+U single point, 35 runs (spin-polarised): from 13 s (17 atoms, 144 k-points, light settings) to 2.6 min (34 atoms, 192 k-points) on 16 vCPUs (AMD EPYC), summing to 20 min.", "r²SCAN+U search for the lowest filling of the orbitals, 2 runs (17 atoms, 12 k-points, spin-polarised, light settings): 20 to 21 s each on 4 vCPUs (AMD EPYC).", "r²SCAN+U relaxation, 7 runs: from 16 s (17 atoms, 75 k-points, spin-polarised, 2 steps) to 2.1 min (34 atoms, 40 k-points, spin-polarised, 17 steps) on 16 vCPUs (AMD EPYC), summing to 7.0 min.", "r²SCAN+U single point with band energies, 3 runs (34 atoms, 192 k-points, spin-polarised): from 2.0 min (bands at 15 k-points) to 2.8 min (bands at 112 k-points) on 16 vCPUs (AMD EPYC), summing to 7.2 min.", "Together these used 9.3 vCPU-hours."]}}